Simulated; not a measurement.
{"formula": "Cr3C2", "space_group": "R-3c", "property": "Bader charges", "method": {"name": "r²SCAN, with Bader's analysis of the density", "program": "our DFT code", "known_error": "In our tests on over 100 crystals, our DFT code's and VASP's mean charges of an element differed by 0.01 e in the median, and by about 0.3 e at most, in perchlorates, where our DFT code's match a calculation with all the electrons."}, "notes": ["A Bader charge is not an oxidation state: in a salt it's usually smaller, and in an alloy it also counts how the atoms share the space.", "Our own script averages the atoms' charges, and gives any maximum of the density on a bond between two like atoms of a non-metal or metalloid to those atoms.", "Electrons between the atoms, as in an electride, count as an atom's unless the density has a maximum there.", "The remaining notes are on the crystal's structure and ground state.", "r²SCAN puts the magnetic metals Cr, Fe and Co too low in energy beside many of their compounds, so one that has been made can seem unstable, most of all where that element is among its competing phases.", "r²SCAN can give a metal moments that are too large, or that the real one lacks, and can choose the wrong order."], "caution": "The crystal's structure or ground state is in some doubt; see the notes after the results.", "structure": {"cell": {"a": 4.958, "c": 13.79}, "sites": [["Cr", "18e", 0.3155, 0, 0.25], ["C", "12c", 0, 0, 0.156]], "relaxed_in": "r²SCAN", "starting_structure": "a calculated one from the Alexandria database"}, "values": {"mean_charges_e": {"Cr": 1.07, "C": -1.61}, "mean_basin_volumes_Å3": {"Cr": 9.5, "C": 10.2}}, "ground_state": {"method": "r²SCAN", "program": "our DFT code", "energy_above_hull_meV_per_atom": 51, "magnetic_order": "antiferromagnetic"}, "notes_on_the_results": {"notes": ["The remaining notes are on the crystal's structure and ground state.", "The crystal lies 51 meV per atom above another structure of this formula, a measured one (COD 9009906) in space group Pnma.", "In its magnetic order, a distortion strains the crystal by up to 1.7% and shifts atoms by up to 0.02 Å, which is averaged out in the structure that is given."]}, "run_times": {"this_property": ["Our DFT code, r²SCAN single point with Bader charges (20 atoms, 450 k-points, spin-polarised): 71 s on 16 vCPUs (Intel Xeon)."]}}